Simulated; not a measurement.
{"formula": "HfZrW4", "space_group": "F-43m", "property": "relaxed structure and formation energy", "method": {"name": "r²SCAN", "program": "our DFT code", "known_error": "On alloys and other crystals with few anions or none in our tests, it missed measured formation enthalpies by 0.05 eV per atom and volumes by 1.5% on average. Its competing phases and elements may have used one too. Put on one zero, their energies agreed within 0.13 meV per atom in nine of ten, but about one magnetic run in fifty ended in another state."}, "notes": ["A learned potential took the relaxation's first steps, and DFT finished it. No distortion of lower symmetry was looked for, except any that an order of spins or orbitals brings, so the crystal may be unstable against one.", "The values with spin–orbit coupling rest on a further run, with no atom moved. All the others leave it out. In our tests on six compounds, our DFT code and VASP differed by 0.01 eV per atom on average in the coupling's effect on the formation energy.", "The hull is built from a list of measured and predicted phases of these elements, in the same method. Most of those were relaxed by a learned potential and then loosely by DFT, which in a few left the potential's cell as it was.", "In our tests the cohesive energies of 22 transition metals missed by 0.4 eV per atom on average, and a compound carries its elements' errors in proportion.", "The states at the Fermi level are averaged over about 0.1 eV.", "The formation energy is relative to hcp Hf, ω-Zr (lower in r²SCAN than its usual form) and bcc W.", "Our list of phases has no other structure of this formula, so none was compared.", "The relaxed crystal is itself among the listed phases, one from the Materials Project."], "values": {"formation_energy_eV_per_atom": -0.15, "energy_above_hull_meV_per_atom": 0, "cohesive_energy_eV_per_atom": 7.47, "band_gap_eV": 0.0, "states_at_fermi_level_per_eV_per_atom": 0.37, "unenhanced_sommerfeld_coefficient_mJ_per_K2_per_mol_of_atoms": 0.88, "density_g_per_cm3": 15.15, "volume_Å3_per_atom": 18.36, "magnetic_order": "none", "formation_energy_with_spin_orbit_eV_per_atom": -0.137, "band_gap_with_spin_orbit_eV": 0.0, "states_at_fermi_level_with_spin_orbit_per_eV_per_atom": 0.4, "dimensions_of_bonding": 3, "is_polar": false, "nearest_neighbours_Å": {"W–W": 2.69, "Hf–W": 3.15, "Zr–W": 3.15}, "neighbours": {"Hf": "12 W at 3.15 Å and 4 Zr at 3.29 Å", "Zr": "12 W at 3.15 Å and 4 Hf at 3.29 Å", "W": "6 W at 2.69 Å, 3 Hf at 3.15 Å and 3 Zr at 3.15 Å [icosahedron]"}, "lowest_mixture_of_other_formulas": [{"formula": "HfZr3W8", "space_group": "R3m", "share_of_atoms": 0.667, "formation_energy_eV_per_atom": -0.143, "structure_is_by_analogy": true}, {"formula": "HfW2", "space_group": "Fd-3m", "share_of_atoms": 0.333, "formation_energy_eV_per_atom": -0.166, "structure_is_from": "the Materials Project"}], "energy_above_that_mixture_meV_per_atom": 0}, "structure": {"cell": {"a": 7.609}, "sites": [["Hf", "4a", 0, 0, 0], ["Zr", "4c", 0.25, 0.25, 0.25], ["W", "16e", 0.625, 0.625, 0.625]], "relaxed_in": "r²SCAN", "before_relaxation": {"source": "a calculated one from the Materials Project", "space_group": "F-43m", "cell": {"a": 7.613}, "sites": [["Hf", "4a", 0, 0, 0], ["Zr", "4c", 0.25, 0.25, 0.25], ["W", "16e", 0.625, 0.625, 0.625]]}}, "notes_on_the_results": {"notes": ["No lower state came from starting with parallel spins."]}, "run_times": {"relaxation_and_ground_state": ["Our DFT code, r²SCAN single point, 5 runs (6 atoms): from 5 s (5×5×5 k-mesh, spin-polarised) to 15 s (7×7×7 k-mesh, light settings) on 4 vCPUs, summing to 47 s.", "Our DFT code, r²SCAN relaxation (6 atoms, 7×7×7 k-mesh, 4 steps): 8 s on 4 vCPUs (Intel Xeon Platinum 8488C).", "Our DFT code, r²SCAN single point with band energies (6 atoms, 432 k-points, bands at 72 k-points): 29 s on 4 vCPUs (AMD EPYC 7R43).", "Our DFT code, r²SCAN single point with density of states (6 atoms, 6×6×6 k-mesh, 12×12×12 k-mesh for the density of states): 10 s on 4 vCPUs (Intel Xeon 6975P-C).", "Our DFT code, r²SCAN+SOC single point with density of states (6 atoms, 6×6×6 k-mesh, 12×12×12 k-mesh for the density of states): 17 s on 4 vCPUs (AMD EPYC 9R45).", "Together these used 7.4 vCPU-minutes."]}}